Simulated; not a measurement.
{"formula": "Tb3Ga5", "space_group": "Pnma", "property": "electric field gradients and quadrupole couplings", "method": {"name": "r²SCAN", "program": "our DFT code", "known_error": "In our tests on 74 crystals, 83 quadrupole couplings of various elements lay typically 10% from the measured ones, and within 25% four times in five, though small ones can be far off."}, "notes": ["The gradients are for atoms at rest. Vzz is the tensor's principal value of largest size. A coupling is the size of eQVzz/h, for the isotope's tabulated quadrupole moment Q (Stone, IAEA, INDC(NDS)-0833, 2021). A site's number counts its element's sites in the structure's order.", "In our tests on five metals of lanthanides with 4f in the core, each relaxed in both codes, our DFT code's and VASP's gradients at atoms other than the lanthanide and Pt differed by up to a quarter, and small ones and their asymmetries by more.", "Any hyperfine field from the 4f moments of Tb is left out.", "The remaining notes are on the crystal's structure and ground state.", "Tb is calculated as trivalent, with its 4f electrons held in the core, so their moment and levels are left out. Its PAW file is pslibrary's, regenerated with an added f projector that was set by agreement with VASP."], "caution": "Some of these results are doubtful; see the notes after them.", "structure": {"cell": {"a": 11.439, "b": 9.634, "c": 6.13}, "sites": [["Tb", "4c", 0.0779, 0.25, 0.1506], ["Tb", "8d", 0.1488, 0.5115, 0.6109], ["Ga", "4c", 0.0044, 0.25, 0.6312], ["Ga", "4c", 0.253, 0.25, 0.8192], ["Ga", "4c", 0.3034, 0.25, 0.4062], ["Ga", "8d", 0.0891, 0.5548, 0.1279]], "relaxed_in": "r²SCAN", "starting_structure": "a calculated one from the Materials Project"}, "values": {"sites": {"Tb1": {"Vzz_1e21_V_per_m2": null}, "Tb2": {"Vzz_1e21_V_per_m2": null}, "Ga1": {"Vzz_1e21_V_per_m2": 7.79, "asymmetry": 0.43, "Vzz_axis": "along a (towards a neighbouring Ga)", "isotope": "69Ga", "quadrupole_coupling_size_MHz": 32.2, "highest_NQR_line_MHz": 16.6}, "Ga2": {"Vzz_1e21_V_per_m2": 5.46, "asymmetry": 0.53, "Vzz_axis": "at 84° to its shortest bond (to Ga)", "isotope": "69Ga", "quadrupole_coupling_size_MHz": 22.6, "highest_NQR_line_MHz": 11.8}, "Ga3": {"Vzz_1e21_V_per_m2": 1.83, "asymmetry": 0.18, "Vzz_axis": "at 48° to its shortest bond (to Ga)", "isotope": "69Ga", "quadrupole_coupling_size_MHz": 7.55, "highest_NQR_line_MHz": 3.8}, "Ga4": {"Vzz_1e21_V_per_m2": 4.27, "asymmetry": 0.63, "Vzz_axis": "towards a neighbouring Ga", "isotope": "69Ga", "quadrupole_coupling_size_MHz": 17.7, "highest_NQR_line_MHz": 9.4}}}, "ground_state": {"method": "r²SCAN", "program": "our DFT code", "energy_above_hull_meV_per_atom": 25, "magnetic_order_without_4f_moments": "none"}, "notes_on_the_results": {"notes": ["In 10²¹ V/m², Vzz comes out as +3.76 (asymmetry 0.69) at Tb1 and +3.28 (asymmetry 0.87) at Tb2. That isn't given as a value, since the 4f electrons are frozen as a round shell, which leaves out their own gradient.", "By Löwdin's projections, Ga1's p orbital along the axis of Vzz holds 0.62 electrons, and the two across it 0.81 each on average; Ga2's p orbital along the axis of Vzz holds 0.64 electrons, and the two across it 0.75 each on average; Ga4's p orbital along the axis of Vzz holds 0.68 electrons, and the two across it 0.80 each on average. These counts move charge from anions to cations, so they compare only between sites with like neighbours, and to about 0.03 electron. In our tests an imbalance of under 0.2 electron followed the gradient poorly.", "Where the asymmetry is near 1, Vzz's sign and axis say little.", "The remaining notes are on the crystal's structure and ground state.", "An estimate puts this formula's other structure higher. It rests on a stored DFT result in VASP's r²SCAN, shifted by a fit to the scale of our DFT code's r²SCAN. Only the shift depends on a structure that a learned potential relaxed."]}, "run_times": {"this_property": ["Our DFT code, r²SCAN single point with electric field gradients, 2 runs (32 atoms): 31 s (90 k-points) and 37 s (144 k-points) on 16 vCPUs (AMD EPYC).", "Our DFT code, r²SCAN single point (32 atoms, 144 k-points): 56 s on 16 vCPUs (AMD EPYC).", "Together these used 33 vCPU-minutes."]}}